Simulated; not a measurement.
{"formula": "LaAu7Ga5", "space_group": "Imm2", "property": "plasma frequency and Fermi velocity", "method": {"name": "r²SCAN", "program": "The DFT code and BoltzTraP2 26.3.1", "known_error": "In our tests on 28 metals, its plasma frequencies missed the measured ones by 13% in the median and were mostly too high, most of all in the magnets Fe and FeSn, at 1.7 and 2.6 times the measured."}, "notes": ["BoltzTraP2 interpolated the bands from 2702 irreducible k-points. The sums over the Fermi surface are at 300 K, without spin–orbit coupling. The plasma frequency is Drude's, unscreened. All electrons are taken to have one mean free path λ, which isn't calculated. Correlations that make electrons heavier are left out."], "values": {"plasma_frequency_eV": 3.91, "rms_fermi_velocity_1e5_m_per_s": 6.68, "resistivity_times_mean_free_path_1e-16_ohm_m2": 22.9, "lowest_plasma_frequency_eV": 3.17, "highest_plasma_frequency_eV": 5.02, "resistivity_times_mean_free_path_along_best_axis_1e-16_ohm_m2": 15.0, "resistivity_times_mean_free_path_along_worst_axis_1e-16_ohm_m2": 31.4}, "structure": {"cell": {"a": 5.52, "b": 9.45, "c": 9.101}, "sites": [["La", "2a", 0, 0, 0], ["Au", "2a", 0, 0, 0.3282], ["Au", "2a", 0, 0, 0.6606], ["Au", "2b", 0, 0.5, 0.2746], ["Au", "4d", 0, 0.3019, 0.5188], ["Au", "4d", 0, 0.3403, 0.9896], ["Ga", "2b", 0, 0.5, 0.742], ["Ga", "8e", 0.2427, 0.257, 0.2561]], "relaxed_in": "r²SCAN", "starting_structure": "a calculated one from the Alexandria database"}, "ground_state": {"method": "r²SCAN", "program": "dft", "energy_above_hull_meV_per_atom": 93, "magnetic_order": "none"}, "notes_on_the_results": {"notes": ["The plasma frequency is 5.02 eV along a, 3.25 along c and 3.17 along b, with a root mean square of 3.91. On their own k-mesh, these sums have 0.24 states per eV and atom at the Fermi level.", "The resistivity times λ is 15.0 × 10⁻¹⁶ Ω m² along a, 30.9 along c and 31.4 along b, with a harmonic mean of 22.9."]}, "run_times": {"this_property": ["r²SCAN single point with band energies, 12 runs (13 atoms, 180 k-points): from 20 s (bands at 59 k-points) to 2.1 min (bands at 900 k-points) on 16 vCPUs, summing to 15 min.", "BoltzTraP2, band interpolation and Boltzmann transport, 5 runs (13 atoms): from 4 s (6 bands, 59 irreducible k-points) to 45 s (7 bands, 2,702 irreducible k-points) on 4 vCPUs (AMD EPYC), summing to 70 s.", "Together these used 4.0 vCPU-hours."]}}